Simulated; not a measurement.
{"formula": "NaErS2", "space_group": "R-3m", "property": "point defect", "of": {"defect": "Zr on Er's site"}, "method": {"name": "r²SCAN supercell at one k-point, searched from several starting structures in PBEsol, corrected for its size, and set against HSE06's band edges", "program": "VASP 6.6.1, with our DFT code for the band edges and the permittivity, and pydefect 0.10.1 for the correction"}, "notes": ["Charges from +1 to −3 were calculated, in a supercell of 48 atoms whose images lie 10.5 Å apart. There, at one mean-value k-point, away from Γ, VASP relaxed 18 defect structures with PBEsol, and then, with r²SCAN, the best at each charge that the defect held. A relaxation stops, often at its first step in the second functional, once it is predicted to gain under 4 meV more in the first or 8 meV in the second, and that gain is counted. One that runs out of steps may have up to 50 meV left. The size correction (after Kumagai and Oba) uses a static permittivity of 8.4 to 14.3 by axis.", "Aligned by the mean electrostatic potential, HSE06's valence-band top lies 0.37 eV below r²SCAN's, and its conduction-band bottom 0.16 eV above r²SCAN's, whose gap is 2.72 eV with the supercell's settings. The 4f electrons of Er are held in the core, so any band edge, level or trapping that they would bring is left out. Unless it is said below, a deep level stays put while those edges move, so its depth changes by that edge's shift.", "Where Zr has a partly filled d or f shell, its levels are less sure, since r²SCAN misplaces such a shell.", "The remaining notes are on the crystal's structure and ground state.", "Er is calculated as trivalent, with its 4f electrons held in the core, so their moment and levels are left out. Its PAW file is pslibrary's, regenerated with an added f projector that was set by agreement with VASP.", "The gap in r²SCAN is usually too narrow, but the 4f levels that are left out, above all Pr's and Tb's, can really lie inside a wide gap, and make the real one narrower still."], "caution": "Some of these results are doubtful; see the notes after them.", "values": {"host_band_gap_eV": 3.25, "stable_charges": [1, 0], "further_charges_may_be_stable": true, "transition_levels": [{"charges": "+1/0", "above_valence_band_eV": 2.38, "below_conduction_band_eV": 0.87, "kind": "electron localised at the defect"}], "formation_energy_with_fermi_level_at_valence_band_top_eV": {"+1": -2.17, "0": 0.21, "-1": 3.6}, "formation_energy_with_fermi_level_in_mid_gap_eV": -0.54, "growth_for_these_energies": {"favours_the_defect": "most", "chemical_potentials_from_elements_at_0_K_eV": {"Zr": -0.95, "Er": -2.55}, "in_equilibrium_with": ["solid ZrS (structure by analogy)", "solid Na₂ZrS₃ from the Materials Project"]}, "unpaired_electrons_outside_4f_shells": {"+1": 0, "0": 1}, "capture_of_a_carrier": {"charge_before": 0, "captures": "hole", "zero_phonon_line_eV": 2.38, "relaxation_energy_eV": 0.46, "mean_phonon_energy_meV": 33, "huang_rhys_factor": 13.9, "classical_barrier_to_nonradiative_capture_eV": 2.0, "emission_peak_if_radiative_eV": 1.92, "emission_width_at_300_K_eV": 0.39}}, "structure": {"cell": {"a": 3.931, "c": 19.821}, "sites": [["Na", "3a", 0, 0, 0], ["Er", "3b", 0, 0, 0.5], ["S", "6c", 0, 0, 0.2421]], "relaxed_in": "r²SCAN", "starting_structure": "a measured one from the Crystallography Open Database"}, "ground_state": {"method": "r²SCAN", "program": "our DFT code", "energy_above_hull_meV_per_atom": 0, "magnetic_order_without_4f_moments": "none"}, "notes_on_the_results": {"notes": ["At the level (+1/0) the electron is localised on a single Zr (one with 6 S neighbours). Its energy is taken from the orbital that it fills, in the distorted cell with that orbital empty, since r²SCAN would spread it out, and moves with the conduction-band bottom from r²SCAN to HSE06. It isn't known whether the defect can turn negative, since no starting structure put a second electron into the first one's distortion.", "At a charge of +1, it has 6 S at 2.60 Å, where Er had 6 S at 2.72 Å. At a charge of 0 the defect has the localised electron. 71% of its orbital is on one Zr. The Zr's 6 bonds to S, of 2.60 Å, lengthen by between 0.03 and 0.08 Å.", "At a charge of 0 the defect can capture a hole from the valence-band top, which frees 2.38 eV. The atoms then move, by 1.8 amu^½ Å in mass-weighted distance, and give 0.46 eV to phonons, so the emission peaks at 1.92 eV. Of that relaxation, 0.24 eV is the correction for the cell's size, mostly for the ions' polarisation beyond it. The motion and its forces are only those within the cell. By the forces that set off that motion, the phonons' mean energy is 33 meV, and so the Huang–Rhys factor is 14. That makes the band 0.29 eV wide at half its height in the cold, and 0.39 eV at 300 K. The two states' parabolas cross 2.0 eV up, which is the classical barrier to capture without light. Any error in HSE06's gap passes into these energies. Stiff modes rule the phonons' mean energy, so the Huang–Rhys factor is a lower bound. This isn't the light of a transition within Zr's own d or f shells, which wasn't calculated. In our tests in GaN, this method's emission peaks were 0.15 to 0.9 eV too low.", "With the Fermi level less than 2.17 eV above the valence-band top its energy is below zero, so it would form until it had pushed the Fermi level back.", "Only the nearest neighbours are listed, so longer bonds may be left out. HSE06 often makes so wide a gap too narrow, by a few tenths of an eV or, in the widest, by over 2 eV, so levels may lie further from one edge or both than is given, and one just inside the true gap may be missed. The edges' error also passes into the formation energies of charged states, and of those with a shallow or localised carrier.", "The remaining notes are on the crystal's structure and ground state.", "Learned potentials relaxed some other structures of this formula and put them higher, and DFT didn't calculate them, so one may still be lower."], "on_the_method": {"known_error": "Twenty donors' levels were 0.15 eV from measured ones on average, but the seven deeper than 0.1 eV were 0.4 off and the worst 1.4; formation energies were 0.5 eV off for Schottky and Frenkel pairs, nearly all in halides, and a like calculation of neutral oxygen vacancies was 0.8 eV off."}}, "run_times": {"this_property": ["Our DFT code, r²SCAN single point (4 atoms, 108 k-points): 6 s on 4 vCPUs (Intel Xeon).", "Our DFT code, HSE06 single point with band energies (4 atoms, 108 k-points, bands at 1 k-point): 15 s on 16 vCPUs (Intel Xeon).", "Our DFT code, r²SCAN single point with band energies (4 atoms, 256 k-points, bands at 4 k-points): 7 s on 4 vCPUs (Intel Xeon).", "Our DFT code, r²SCAN DFPT Γ-point phonons, permittivity and Born charges with their ground state (4 atoms, 108 k-points, 256-point k-mesh for the field's response in a reduced basis, 400-point k-mesh for the sum of the electric susceptibility): 86 s on 4 vCPUs (AMD EPYC).", "pydefect, finite-size charge corrections, 25 runs: 2 to 4 s each on 4 vCPUs, summing to 59 s.", "Its runs, timed or not, include those on the perfect crystal, and any on an element, but not those behind its hull of competing phases."]}}